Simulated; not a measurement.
{"formula": "Sc2RhGa2", "space_group": "P4/mbm", "property": "relaxed structure and formation energy", "method": {"name": "r²SCAN", "program": "dft", "known_error": "On alloys and other crystals with few anions or none in our tests, it missed measured formation enthalpies by 0.05 eV per atom and volumes by 1.5% on average. Its competing phases and elements may have used any of our builds. Put on one zero, their energies agreed within 0.13 meV per atom in nine of ten, but about one magnetic run in fifty ended in another state."}, "notes": ["A learned potential took the relaxation's first steps, and DFT finished it. No distortion of lower symmetry was looked for, except any that an order of spins or orbitals brings, so the crystal may be unstable against one.", "The hull is built from a list of measured and predicted phases of these elements, in the same method. Most of those were relaxed by a learned potential and then loosely by DFT, which in a few left the potential's cell as it was.", "In our tests the cohesive energies of 22 transition metals missed by 0.4 eV per atom on average, and a compound carries its elements' errors in proportion.", "The states at the Fermi level are averaged over about 0.1 eV.", "The formation energy is relative to hcp Sc (ferromagnetic in r²SCAN, unlike the real metal; the moments lower that metal by about 40 meV per Sc atom), fcc Rh and α-Ga.", "Our list of phases has no other structure of this formula, so none was compared."], "structure": {"cell": {"a": 6.71, "c": 3.9}, "sites": [["Sc", "4g", 0.1728, 0.6728, 0], ["Rh", "2b", 0, 0, 0.5], ["Ga", "4h", 0.3675, 0.8675, 0.5]], "relaxed_in": "r²SCAN", "before_relaxation": {"source": "a calculated one from the Alexandria database", "space_group": "P4/mbm", "cell": {"a": 6.758, "c": 3.907}, "sites": [["Sc", "4g", 0.172, 0.672, 0], ["Rh", "2b", 0, 0, 0.5], ["Ga", "4h", 0.3671, 0.8671, 0.5]]}}, "values": {"formation_energy_eV_per_atom": -0.783, "energy_above_hull_meV_per_atom": 82, "cohesive_energy_eV_per_atom": 4.62, "band_gap_eV": 0.0, "states_at_fermi_level_per_eV_per_atom": 0.48, "unenhanced_sommerfeld_coefficient_mJ_per_K2_per_mol_of_atoms": 1.12, "density_g_per_cm3": 6.28, "volume_Å3_per_atom": 17.56, "magnetic_order": "none", "dimensions_of_bonding": 3, "is_polar": false, "nearest_neighbours_Å": {"Ga–Ga": 2.51, "Rh–Ga": 2.62, "Sc–Ga": 2.69}, "neighbours": {"Sc": "6 Ga (2 at 2.69 and 4 at 2.84 Å), 4 Rh at 3.16 Å and 5 Sc (1 at 3.28 and 4 at 3.51 Å)", "Rh": "4 Ga at 2.62 Å and 8 Sc at 3.16 Å [distorted cuboctahedron]", "Ga": "1 Ga at 2.51 Å, 2 Rh at 2.62 Å and 6 Sc (2 at 2.69 and 4 at 2.84 Å)"}, "shortest_distances_of_other_pairs_Å": {"Rh–Rh": 3.9}, "lowest_mixture_of_other_formulas": [{"formula": "Sc3RhGa5", "space_group": "P-62m", "share_of_atoms": 0.6, "formation_energy_eV_per_atom": -0.812, "structure_is_by_analogy": true}, {"formula": "ScRh", "space_group": "Pm-3m", "share_of_atoms": 0.267, "formation_energy_eV_per_atom": -1.075, "structure_is_from": "the Materials Project"}, {"formula": "ScGa", "space_group": "Cmcm", "share_of_atoms": 0.133, "formation_energy_eV_per_atom": -0.683, "structure_is_from": "the Materials Project"}], "energy_above_that_mixture_meV_per_atom": 82}, "notes_on_the_results": {"notes": ["No lower state came from starting with parallel or opposed spins."]}, "run_times": {"relaxation_and_ground_state": ["The learned potential PET-MAD, first guess at the structure, which DFT may not use (10 atoms): 14 s on 4 vCPUs (AMD EPYC).", "r²SCAN single point, 11 runs: from 11 s (10 atoms, 180 k-points, light settings) to 41 s (20 atoms, 96 k-points, spin-polarised, light settings) on 4 vCPUs (Intel Xeon), summing to 4.5 min.", "r²SCAN single point (20 atoms, 96 k-points, spin-polarised, light settings): 17 s on 16 vCPUs (Intel Xeon).", "r²SCAN relaxation (10 atoms, 216 k-points, 5 steps): 23 s on 4 vCPUs (Intel Xeon).", "r²SCAN single point with band energies (10 atoms, 250 k-points, bands at 138 k-points): 9 s on 16 vCPUs (Intel Xeon).", "Together these used 27 vCPU-minutes."]}}